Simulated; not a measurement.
{"formula": "Y2Au2Sn3", "space_group": "Cmcm", "property": "electric field gradients and quadrupole couplings", "method": {"name": "r²SCAN", "program": "dft", "known_error": "These runs use's own PAW data, which differ from the ground state's."}, "notes": ["The gradients are for atoms at rest. Vzz is the tensor's principal value of largest size. A coupling is the size of eQVzz/h, for the isotope's tabulated quadrupole moment Q (Stone, IAEA, INDC(NDS)-0833, 2021). A site's number counts its element's sites in the structure's order.", "Spin–orbit coupling is left out, which can move the gradients at and beside Au and Sn. In our tests it moved some heavy elements' by next to nothing, and Bi's in Bi₂Se₃ by over half.", "The remaining notes are on the crystal's structure and ground state.", "r²SCAN puts grey tin, the reference for Sn, about 0.1 eV per atom too far below white tin, the metal (against the real difference in Mehl et al., arXiv:2010.07168). So a metal's formation energy can be about 0.1 eV too high for each Sn atom, as our fit to measured intermetallics also finds, with a wide scatter. That changes its energy above the hull only where elemental Sn is a competing phase."], "caution": "Some of these results are doubtful; see the notes after them.", "values": {"sites": {"Y1": {"Vzz_1e21_V_per_m2": -2.33, "asymmetry": 0.13}, "Y2": {"Vzz_1e21_V_per_m2": -4.39, "asymmetry": 0.29}, "Au": {"Vzz_1e21_V_per_m2": 18.5, "asymmetry": 0.21, "Vzz_axis": "along c", "isotope": "197Au", "quadrupole_coupling_size_MHz": 244, "highest_NQR_line_MHz": 123}, "Sn1": {"Vzz_1e21_V_per_m2": 15.0, "asymmetry": 0.17}, "Sn2": {"Vzz_1e21_V_per_m2": -17.0, "asymmetry": 0.87}}}, "structure": {"cell": {"a": 4.677, "b": 21.062, "c": 6.739}, "sites": [["Y", "4c", 0, 0.0235, 0.25], ["Y", "4c", 0, 0.8415, 0.25], ["Au", "8f", 0, 0.2905, 0.4891], ["Sn", "4c", 0, 0.1791, 0.25], ["Sn", "8f", 0, 0.4251, 0.0278]], "relaxed_in": "r²SCAN", "starting_structure": "a guess, made by putting other elements into a known structure and scaling its cell"}, "ground_state": {"method": "r²SCAN", "program": "dft", "energy_above_hull_meV_per_atom": 183, "magnetic_order": "none"}, "notes_on_the_results": {"notes": ["By Löwdin's projections in the DFT code, Au's d orbitals hold 9.64 electrons, and dxy + dx²−y² − (dxz + dyz)/2 − dz² is −0.04, with z along the axis of Vzz. These counts move charge from anions to cations, so they compare only between sites with like neighbours, and to about 0.03 electron. A positive imbalance makes Vzz more positive, but uneven p orbitals, which aren't counted, often outweigh it.", "The gradient at Au is less sure than the known error says. Those of linear gold(I) were 11 to 38% too small, and those of square-planar gold(III) up to 1.9 mm/s off, most of all where the measured one is near zero.", "At Y1, Y2, Sn1 and Sn2, a coarser mesh of k-points may change the gradient by up to a quarter, or by 0.04 × 10²¹ V/m² where it is small.", "Where the asymmetry is near 1, Vzz's sign and axis say little.", "The remaining notes are on the crystal's structure and ground state.", "The crystal's relaxation moved far from the starting structure."]}, "run_times": {"this_property": ["r²SCAN single point with electric field gradients (14 atoms, 560 k-points): 2.0 min on 4 vCPUs (Intel Xeon).", "r²SCAN single point with electric field gradients on a coarser k-mesh as a check (14 atoms, 288 k-points): 64 s on 4 vCPUs (Intel Xeon).", "r²SCAN single point (14 atoms, 288 k-points): 36 s on 16 vCPUs (Intel Xeon).", "Together these used 22 vCPU-minutes."]}}